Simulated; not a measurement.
{"formula": "Fe3Ni2Ir", "space_group": "Cmmm", "property": "Mössbauer parameters", "of": {"nucleus": "193Ir"}, "method": {"name": "r²SCAN", "program": "dft", "known_error": "These runs use the DFT code's usual PAW data, as the ground state did."}, "notes": ["The hyperfine field rests on the calculated magnetic order, leaves out its orbital and dipolar parts, which can be as large, and isn't given as a value. It has hardly been tested at this nucleus, and may be several times off.", "Spin–orbit coupling is left out, which can move the gradients at and beside Ir. In our tests it moved some heavy elements' by next to nothing, and Bi's in Bi₂Se₃ by over half.", "The gradients are those of the magnetic state, whose order, uneven filling of the orbitals or slight distortion can give a site a gradient or an asymmetry that the structure's symmetry forbids.", "The remaining notes are on the crystal's structure and ground state.", "r²SCAN puts the magnetic metals Cr, Fe and Co too low in energy beside many of their compounds, so one that has been made can seem unstable, most of all where that element is among its competing phases.", "r²SCAN can give a metal moments that are too large, or that the real one lacks, and can choose the wrong order."], "structure": {"cell": {"a": 3.651, "b": 10.927, "c": 7.156}, "sites": [["Fe", "4k", 0, 0, 0.2397], ["Fe", "8n", 0, 0.335, 0.2396], ["Ni", "2b", 0.5, 0, 0], ["Ni", "2c", 0.5, 0, 0.5], ["Ni", "4i", 0, 0.167, 0], ["Ir", "4j", 0, 0.1601, 0.5]], "relaxed_in": "r²SCAN", "starting_structure": "a calculated one from the Alexandria database"}, "values": {"sites": {"Ir": {"isomer_shift_mm_per_s": 0.91, "quadrupole_splitting_mm_per_s": 1.0, "Vzz_1e21_V_per_m2": 6.4, "asymmetry": 0.24, "Vzz_axis": "along c", "contact_hyperfine_field_T": null}}}, "ground_state": {"method": "r²SCAN", "program": "dft", "energy_above_hull_meV_per_atom": 73, "magnetic_order": "antiferromagnetic"}, "notes_on_the_results": {"notes": ["The parameters are for atoms at rest. Velocities are for the γ ray of 73 keV. The splitting has the sign of eQVzz, for the ground level's tabulated quadrupole moment Q of +751 mb (Stone, IAEA, INDC(NDS)-0833, 2021).", "At Ir the calculation gives a contact hyperfine field of zero.", "By Löwdin's projections in the DFT code, Ir's d orbitals hold 8.13 electrons, and dxy + dx²−y² − (dxz + dyz)/2 − dz² is 0.00, with z along the axis of Vzz. These counts move charge from anions to cations, so they compare only between sites with like neighbours, and to about 0.03 electron. A positive imbalance makes Vzz more positive, but uneven p orbitals, which aren't counted, often outweigh it.", "The isomer shift is against Ir metal, from the density at the nucleus by a straight line that is fitted to the measured shifts of 7 sites. So few sites make the known error itself unsure, and five of them are complex ions, which we calculated in salts of our own choice."]}, "run_times": {"this_property": ["r²SCAN single point with electric field gradients (24 atoms, 648 k-points, spin-polarised): 3.3 min on 16 vCPUs (Intel Xeon).", "r²SCAN single point with electric field gradients on a coarser k-mesh as a check (24 atoms, 300 k-points, spin-polarised): 2.5 min on 16 vCPUs (Intel Xeon).", "r²SCAN single point (24 atoms, 300 k-points, spin-polarised): 59 s on 16 vCPUs (AMD EPYC).", "Together these used 1.8 vCPU-hours."]}}